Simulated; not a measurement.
{"property": "hyperfine couplings of a paramagnetic defect, as ESR and ENDOR would see them", "host": "orthorhombic Si₂N₂O", "formula": "Si2N2O", "defect": "vanadium (V, which isn't a vacancy) on a site of Si", "symbol": "V_Si", "charge": -1, "spin_S": "1", "method": "Every coupling is calculated by DFT, and not measured, in the plane-wave PAW program VASP 6.6.1 (a patched build), with the tensors as in Szász, Hornos, Marsman and Gali (Phys. Rev. B 88, 075202). Each is under its method's name: the screened hybrid HSE06; DD-PBE0, an unscreened hybrid with a share of 1/ε∞ = 0.311 of exact exchange (with ε∞ from r²SCAN in our DFT code); the meta-GGA r²SCAN; or the GGA PBEsol. With less exact exchange a trapped carrier tends to spread further. The cell has 160 sites, on r²SCAN's lattice from our DFT code, with the Γ point alone, a cutoff of 400 eV and the PAW files N, O, Si_GW and V_pv. The starting structure and the spin came from an earlier search over sites, shapes and spins, in r²SCAN and HSE06 in our DFT code. HSE06 relaxed it at that spin, aiming at forces under 0.05 eV/Å. Each method was then made self-consistent at that one structure and spin, from HSE06's orbitals. The contact term includes VASP's perturbative term for the core's polarisation at N, O and V, which VASP finds with a GGA's potential in every method. It leaves out the frozen core's polarisation at Si. No zero-field splitting is given, since this method can't give one for spins on heavier atoms or on separate anions. The calculation is scalar-relativistic, with no spin–orbit coupling, and so has no g shift and no orbital term. It has no vibrations either. Nuclear spins, moments and abundances are from EasySpin's table, after Stone (IAEA INDC(NDS)-0658 and 0650). For V the quadrupole moment is from Stone's later table (INDC(NDS)-0833).", "lab_check": "For transition-metal guests' own nuclei, the method missed its check against 28 measured couplings: HSE06's median error in a coupling's size was 39%, with 8 within 30%. DD-PBE0's was 39%, r²SCAN's 51% and PBEsol's 48%. Even the 16 d³ and d⁵ ions of V to Fe, which have little orbital moment, were all too small in size in HSE06, by 30 to 57%. The 5 d⁷ and d⁸ ions of Co, Ni and Cu, whose orbital term is left out, were all too large, by 15 to 216%. For nuclei other than transition-metal guests' own, the method passed its check against 73 measured couplings of 45 centres: HSE06's median error in a coupling's size was 7%, with 65 within 30%. DD-PBE0's was 7%, r²SCAN's 10% and PBEsol's 19%. HSE06's median error in 16 measured quadrupole couplings' sizes was 8%, and 58 of 71 centres had the point group of their source's model. Signs weren't checked, and many of the measured values were read from abstracts or from others' tables. Another 8 measured centres have no finished calculation.", "known_error": "In tests in HSE06 on a few centres, the largest coupling of the atom with the most spin changed by up to 7% in a cell twice as large (5 centres, in SiC, AlN, Si₃N₄ and HfO₂), by up to 3% with a higher cutoff and finer grids (9 centres), and by under 1% when relaxed further (10). In the first two of those tests, weaker couplings changed by up to 11% and 6%. All of those were at the Γ point. For five more centres in smaller cells of InGaZnO₄, In₂O₃ and ZnO, three of them at a mean-value point, the higher cutoff and finer grids changed none by over 4%. In narrower gaps the spin reaches further, and the errors are larger: for Se⁺ in Si, in PBEsol, 512 sites on a mesh changed the nearest Si's coupling by about 20%, and a weaker one by over a factor of two. Each PAW file was tested on a few small radicals or free ions, against all-electron X2C in PySCF in the same functional, with the coupling's operator by our own code. Each isotope below has VASP's error in a for the worst test with s-like spin, and for the worst with pure p or d spin, whose a comes from polarisation alone, where there was such a test. Those errors are percentages of the all-electron HSE06 value, and a positive one lies on the side away from zero. With p or d spin, much of r²SCAN's and PBEsol's difference from HSE06 in a is this error in the core's treatment, so b and the atoms' spins compare the functionals more fairly. The field gradients weren't tested in that way. Quadrupole couplings of B, Zn, Ga, Ge and In may be somewhat off. Searching 47 defects again, with three times the random moves, found a state that was over 0.1 eV lower at 5 of their 154 stable charges (3%), all in oxides.", "definitions": "Couplings are for H = S·A·I, with the state's whole spin S, and include the sign of the isotope's magnetic moment. The isotropic part a is the contact term. The axial part b is half of the dipolar principal value of largest size, so an axial tensor has a + 2b along its axis and a − b across it. At g = 2, 28.0 MHz splits a line by 1 mT. Vzz is the electric field gradient's principal value of largest size, and η is |Vxx − Vyy|/|Vzz|. In the methods other than HSE06, b and Vzz are from the principal values whose axes lie nearest to HSE06's. An atom's spin is the net spin, in electrons, of all the space that is nearer to it than to any other atom, so a vacancy's is shared among its neighbours. The parts by angular momentum are those within its PAW sphere, which misses much of a diffuse orbital and can take in some of a neighbour's. Places are in Å from the defect's middle. They and the axes are in the Cartesian frame of the primitive cell below. A small v is a vacancy.", "notes": ["Spin lies in the d shell of V. Except in high-spin d⁵ and octahedral d³, the missing orbital term can change its couplings by up to a factor of three, or even their sign."], "structure_in_HSE06": {"in_words": "One V lies on a 4-fold site of Si, with 1 O at 1.81 Å and 3 N at 1.92 to 1.95 Å.", "atoms_as_element_x_y_z_spin": ["V 0.00 0.00 0.00 1.83", "O 1.71 0.46 0.36 0.02", "N -1.25 1.22 0.80 0.02", "N -0.51 -0.28 -1.84 0.03", "N -0.47 -1.73 0.77 0.03"]}, "spin_on_all_atoms_by_element": {"HSE06": {"N": 0.09, "O": 0.03, "Si": 0.05, "V": 1.83}, "DD-PBE0": {"N": 0.09, "O": 0.03, "Si": 0.05, "V": 1.84}, "r²SCAN": {"N": 0.1, "O": 0.03, "Si": 0.06, "V": 1.8}, "PBEsol": {"N": 0.13, "O": 0.03, "Si": 0.08, "V": 1.75}}, "isotopes": {"⁵¹V": {"I": "7/2", "γ/2π_MHz/T": 11.213, "Q_barn": -0.052, "natural_abundance_percent": 99.75, "tests_on_radicals": {"with pure d spin": {"all_electron_a_in_HSE06_MHz": -278, "VASP's_error_percent": {"HSE06": 1, "PBEsol": 5}}}}, "²⁹Si": {"I": "1/2", "γ/2π_MHz/T": -8.465, "natural_abundance_percent": 4.6832, "tests_on_radicals": {"with s-like spin": {"all_electron_a_in_HSE06_MHz": -416, "VASP's_error_percent": {"HSE06": 1, "r²SCAN": -5, "PBEsol": 2}}, "with pure p spin": {"all_electron_a_in_HSE06_MHz": -145, "VASP's_error_percent": {"HSE06": 3, "r²SCAN": -15, "PBEsol": 8}}, "VASP's_error_in_b_in_HSE06_percent": -1}}, "¹⁷O": {"I": "5/2", "γ/2π_MHz/T": -5.774, "Q_barn": -0.0256, "natural_abundance_percent": 0.038, "tests_on_radicals": {"with s-like spin": {"all_electron_a_in_HSE06_MHz": -275, "VASP's_error_percent": {"HSE06": 3, "r²SCAN": 15, "PBEsol": 6}}, "with pure p spin": {"all_electron_a_in_HSE06_MHz": -58.8, "VASP's_error_percent": {"HSE06": 5, "r²SCAN": 69, "PBEsol": 19}}, "VASP's_error_in_b_in_HSE06_percent": 2}}, "¹⁴N": {"I": "1", "γ/2π_MHz/T": 3.078, "Q_barn": 0.02044, "natural_abundance_percent": 99.632, "tests_on_radicals": {"with s-like spin": {"all_electron_a_in_HSE06_MHz": 127, "VASP's_error_percent": {"HSE06": 2, "r²SCAN": 13, "PBEsol": 5}}, "with pure p spin": {"all_electron_a_in_HSE06_MHz": 26.2, "VASP's_error_percent": {"HSE06": 6, "r²SCAN": 67, "PBEsol": 22}}, "VASP's_error_in_b_in_HSE06_percent": 3}}}, "about_the_shells": "No symmetry was imposed on the runs. The approximate point group has those of the crystal's operations that keep the nearby atoms within 0.07 Å (0.2 Å in a flexible network, if its bonds match), and the main spins and their couplings within 15%, in HSE06 or on a mesh if one was run. Spins and tensors are averaged over it, since the supercell and its k-point often have less symmetry than the defect. Where they split like nuclei by more than that, the group found is too low. A shell is the nuclei of one element that lie about as far from the defect's middle and whose principal values match within about 5% of the largest, by symmetry or by chance. Its values are their mean, and its place, neighbours and axis are those of one of them. Only the defect's own atoms, those with the most spin and the most strongly coupled are given, and none that lies nearly as close to the defect's image in the next cell. The values are for one frozen structure, whose spin can be gathered on fewer atoms than ESR finds. A real centre that hops or tunnels between like distortions shows their average, and one on another of the host's sites may differ.", "approximate_point_group": "C1", "shells": [{"nucleus": "⁵¹V", "count": 1, "role": "the defect's own and the one with the most spin in HSE06", "place_Å": "0.00 0.00 0.00", "neighbours": "1 O at 1.81 Å and 3 N at 1.92 to 1.95 Å", "spin_on_each_atom": {"HSE06": 1.828, "DD-PBE0": 1.837, "r²SCAN": 1.803, "PBEsol": 1.753}, "spin_in_its_sphere_in_HSE06": {"s": 0.013, "p": 0.011, "d": 1.794}, "isotropic_a_MHz": {"HSE06": -98.3, "DD-PBE0": -103, "PBEsol": -85.9}, "core's_part_of_a_in_HSE06_MHz": -228, "axial_b_MHz": {"HSE06": -28.5, "DD-PBE0": -28.2, "r²SCAN": -26.7, "PBEsol": -31.3}, "principal_values_in_HSE06_MHz": [-155, -85.3, -54.2], "axis_of_b_in_HSE06": "0.98 0.18 0.12", "quadrupole_coupling_eQVzz/h_MHz": {"HSE06": 1.5, "DD-PBE0": 1.52, "r²SCAN": 1.63, "PBEsol": 1.59}, "η_in_HSE06": 0.82}, {"nucleus": "²⁹Si", "count": 1, "place_Å": "-1.48 2.68 -0.01", "from_the_nearest_atom_with_the_most_spin_Å": 3.06, "neighbours": "1 O at 1.63 Å and 3 N at 1.68 to 1.74 Å", "spin_on_each_atom": {"HSE06": 0.006, "DD-PBE0": 0.006, "r²SCAN": 0.008, "PBEsol": 0.009}, "spin_in_its_sphere_in_HSE06": {"s": 0.003, "p": 0.004, "d": 0.001}, "isotropic_a_MHz": {"HSE06": -13.9, "DD-PBE0": -13.1, "r²SCAN": -16.8, "PBEsol": -19.9}, "axial_b_MHz": {"HSE06": -0.98, "DD-PBE0": -0.97, "r²SCAN": -1.0, "PBEsol": -1.06}, "principal_values_in_HSE06_MHz": [-15.9, -13.0, -12.9], "axis_of_b_in_HSE06": "-0.30 0.90 -0.31"}, {"nucleus": "²⁹Si", "count": 2, "place_Å": "-0.13 -1.78 2.40", "from_the_nearest_atom_with_the_most_spin_Å": 3.0, "neighbours": "1 O at 1.64 Å and 3 N at 1.67 to 1.74 Å", "spin_on_each_atom": {"HSE06": 0.008, "DD-PBE0": 0.007, "r²SCAN": 0.01, "PBEsol": 0.013}, "spin_in_its_sphere_in_HSE06": {"s": 0.003, "p": 0.004, "d": 0.002}, "isotropic_a_MHz": {"HSE06": -12.0, "DD-PBE0": -11.3, "r²SCAN": -14.4, "PBEsol": -17.1}, "axial_b_MHz": {"HSE06": -0.78, "DD-PBE0": -0.79, "r²SCAN": -0.78, "PBEsol": -0.76}, "principal_values_in_HSE06_MHz": [-13.5, -11.3, -11.0], "axis_of_b_in_HSE06": "0.23 -0.27 0.93"}, {"nucleus": "²⁹Si", "count": 1, "place_Å": "-1.47 1.00 2.44", "from_the_nearest_atom_with_the_most_spin_Å": 3.02, "neighbours": "1 O at 1.63 Å and 3 N at 1.67 to 1.74 Å", "spin_on_each_atom": {"HSE06": 0.005, "DD-PBE0": 0.005, "r²SCAN": 0.006, "PBEsol": 0.008}, "spin_in_its_sphere_in_HSE06": {"s": 0.002, "p": 0.003, "d": 0.001}, "isotropic_a_MHz": {"HSE06": -11.6, "DD-PBE0": -10.9, "r²SCAN": -13.7, "PBEsol": -16.4}, "axial_b_MHz": {"HSE06": -0.92, "DD-PBE0": -0.92, "r²SCAN": -0.92, "PBEsol": -0.93}, "principal_values_in_HSE06_MHz": [-13.4, -10.7, -10.6], "axis_of_b_in_HSE06": "-0.35 0.10 0.93"}, {"nucleus": "²⁹Si", "count": 1, "place_Å": "-1.41 0.98 -2.46", "from_the_nearest_atom_with_the_most_spin_Å": 3.0, "neighbours": "1 O at 1.63 Å and 3 N at 1.67 to 1.74 Å", "spin_on_each_atom": {"HSE06": 0.008, "DD-PBE0": 0.007, "r²SCAN": 0.009, "PBEsol": 0.012}, "spin_in_its_sphere_in_HSE06": {"s": 0.002, "p": 0.003, "d": 0.001}, "isotropic_a_MHz": {"HSE06": -11.0, "DD-PBE0": -10.4, "r²SCAN": -12.8, "PBEsol": -15.2}, "axial_b_MHz": {"HSE06": -0.82, "DD-PBE0": -0.82, "r²SCAN": -0.82, "PBEsol": -0.84}, "principal_values_in_HSE06_MHz": [-12.6, -10.2, -10.1], "axis_of_b_in_HSE06": "0.70 -0.50 0.51"}, {"nucleus": "²⁹Si", "count": 1, "place_Å": "-1.39 -2.88 -0.02", "from_the_nearest_atom_with_the_most_spin_Å": 3.2, "neighbours": "1 O at 1.64 Å and 3 N at 1.67 to 1.74 Å", "spin_on_each_atom": {"HSE06": 0.008, "DD-PBE0": 0.007, "r²SCAN": 0.01, "PBEsol": 0.012}, "spin_in_its_sphere_in_HSE06": {"s": 0.002, "p": 0.004, "d": 0.002}, "isotropic_a_MHz": {"HSE06": -10.7, "DD-PBE0": -9.87, "r²SCAN": -13.5, "PBEsol": -17.0}, "axial_b_MHz": {"HSE06": -0.79, "DD-PBE0": -0.79, "r²SCAN": -0.81, "PBEsol": -0.81}, "principal_values_in_HSE06_MHz": [-12.3, -10.1, -9.65], "axis_of_b_in_HSE06": "0.59 0.78 0.20"}, {"nucleus": "¹⁷O", "count": 1, "place_Å": "1.71 0.46 0.36", "from_the_nearest_atom_with_the_most_spin_Å": 1.81, "neighbours": "1 Si at 1.59 Å and 1 V at 1.81 Å", "spin_on_each_atom": {"HSE06": 0.024, "DD-PBE0": 0.024, "r²SCAN": 0.024, "PBEsol": 0.024}, "spin_in_its_sphere_in_HSE06": {"s": -0.001, "p": -0.003}, "isotropic_a_MHz": {"HSE06": 4.64, "DD-PBE0": 4.66, "r²SCAN": 3.36, "PBEsol": 4.89}, "core's_part_of_a_in_HSE06_MHz": -0.01, "axial_b_MHz": {"HSE06": -0.88, "DD-PBE0": -0.87, "r²SCAN": -1.0, "PBEsol": -0.85}, "principal_values_in_HSE06_MHz": [6.32, 4.73, 2.88], "quadrupole_coupling_eQVzz/h_MHz": {"HSE06": -2.6, "DD-PBE0": -2.63, "r²SCAN": -2.38, "PBEsol": -2.32}, "η_in_HSE06": 0.17}, {"nucleus": "¹⁴N", "count": 1, "place_Å": "-0.47 -1.73 0.77", "from_the_nearest_atom_with_the_most_spin_Å": 1.95, "neighbours": "2 Si at 1.67 Å and 1 V at 1.95 Å", "spin_on_each_atom": {"HSE06": 0.029, "DD-PBE0": 0.028, "r²SCAN": 0.033, "PBEsol": 0.039}, "spin_in_its_sphere_in_HSE06": {"s": -0.003, "p": -0.003}, "isotropic_a_MHz": {"HSE06": -4.39, "DD-PBE0": -4.32, "r²SCAN": -3.1, "PBEsol": -4.61}, "core's_part_of_a_in_HSE06_MHz": -0.05, "axial_b_MHz": {"HSE06": 0.21, "DD-PBE0": 0.2, "r²SCAN": 0.18, "PBEsol": 0.25}, "principal_values_in_HSE06_MHz": [-4.79, -4.41, -3.96], "quadrupole_coupling_eQVzz/h_MHz": {"HSE06": -1.28, "DD-PBE0": -1.29, "r²SCAN": -1.16, "PBEsol": -1.13}, "η_in_HSE06": 0.9}], "agreement_between_methods": {"about": "Each is against HSE06. The overlap is 1 − Σ|s − s′|/Σ(|s| + |s′|) over all atoms, and is 1 where their spins are the same. The counts and the mean are over the shells above that have a principal value of 5 MHz or more in HSE06, and the mean is of the changes' sizes, in the principal value whose axis lies nearest to that of HSE06's largest.", "DD-PBE0": {"overlap_of_the_atoms'_spins": 1.0, "shells_with_the_same_sign_of_a": "7 of 7", "same_strongest_shell": true, "mean_change_in_the_largest_principal_value_percent": 4}, "r²SCAN": {"overlap_of_the_atoms'_spins": 0.99, "shells_with_the_same_sign_of_a": "7 of 7", "same_strongest_shell": true, "mean_change_in_the_largest_principal_value_percent": 19}, "PBEsol": {"overlap_of_the_atoms'_spins": 0.96, "shells_with_the_same_sign_of_a": "7 of 7", "same_strongest_shell": true, "mean_change_in_the_largest_principal_value_percent": 30}}, "host_crystal": {"space_group": "Cmc2_1", "primitive_cell_Å": ["0.0000 0.0000 4.8559", "4.4423 2.7505 0.0000", "-4.4423 2.7505 0.0000"], "supercell_matrix": [[-2, 2, 1], [-2, -2, -1], [0, -2, 1]], "nearest_image_Å": 13.5}, "run_times": ["a rough start in PBEsol or PBEsol+U, an HSE06 relaxation, and the couplings in HSE06 and then in the three other methods, in VASP (160 atoms): 3,996 s on 16 vCPUs (AMD EPYC)."]}